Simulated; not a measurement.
{"property": "XPS core-level shifts at a defect", "host": "hexagonal La₂O₃", "formula": "La2O3", "space_group": "P-3m1", "defect": "Ge on a site of La next to Y on a site of La", "symbol": "Ge_La–Y_La(-3)", "charge": -3, "series": ["Core-level shifts of Ge in hexagonal La₂O₃", "Core-level shifts of Y in hexagonal La₂O₃", "Core-level shifts of the host's atoms around a guest on a site of La next to Y on a site of La in hexagonal La₂O₃"], "method": "Every value is calculated by DFT, and not measured, in the plane-wave PAW program VASP 6.6.1. The cell has 120 sites, on a lattice from r²SCAN in our DFT code, with one mean-value k-point, a cutoff of 410 eV, a finer grid for the density than usual and the PAW files Ge_d_GW, La, O and Y_sv. The start is the lowest state of this charge in an earlier search of many sites, shapes and spins, in r²SCAN and HSE06. Its relaxation is in the meta-GGA r²SCAN, as a closed shell. That state's bonds, charges and core levels are used to choose at most three atoms, within 5.5 Å of the defect. On that structure, r²SCAN, the screened hybrid HSE06 and the GGA PBEsol give each one's binding energy as the difference of two total energies (ΔSCF), without and with a whole core hole. Its electron leaves the cell, the valence electrons relax, and the atoms and the other core electrons are held. The hole has no spin, and there is no spin–orbit coupling. Such an energy holds a constant of the PAW file, so only its shift is given, from a reference in the same supercell. Our own code aligns each cell with the perfect one by its far atoms' core levels, and takes out the potential of a charged defect's images, as Kumagai and Oba's point charges (Phys. Rev. B 89, 195205) in the crystal's calculated static permittivity. Bader charges are from critic2, with the smooth valence density summed in the whole density's basins, so they can differ from all-electron ones. The warm-ups start from neutral atoms' density, which in a charged cell draws a harmless warning from VASP's mixer (BRMIX).", "definitions": "A positive shift is to a higher binding energy. It's that between two peaks of one sample, with one Fermi level, in the limit of few defects. A defect that moves the Fermi level also moves all the peaks together, which isn't counted. A charged defect's own potential is counted, with no screening by free carriers or by a nearby defect of the other sign. The initial-state part is from the Kohn–Sham core level in the ground state, and the screening part is the rest, which is negative where the electrons screen the hole better than at the reference. The final state is the one that an SCF with a closed shell reached, and there are no satellites, widths or intensities. Few atoms lie beside a dilute defect, so a shift doesn't show that its peak could be seen. A small v is a vacancy.", "lab_check": "This method missed its lab check, whose mark was a mean miss of 25%. On 36 shifts of a host's atom with one or two known bonds changed, r²SCAN's mean miss was 0.63 eV, or 56% of the measured shifts' mean size (59% in HSE06 and 52% in PBEsol). Of the 34 that were measured at 0.3 eV or more, it gave 33 the right sign and 1 almost no shift, but it gave the smaller shift of Si–H in silicon the wrong sign. All are lines of O, C, Si, Ge or As, so no metal's line was checked, and none was measured at a lone defect in a bulk crystal. They are of the same bond at a surface, at an interface or in a film, where its strain, screening and charge differ. Our shift was too large in 13 of the 14 where our defect was charged (mostly O–H), and too small in 15 of the 22 where it was neutral. On 6 shifts between two forms of a guest, mostly in heavily doped or implanted samples, r²SCAN's mean miss was 2.55 eV (89%), with every sign right. Most of that miss is from two shifts in SiO₂ between forms of opposite charge, which it made about 2.5 times too large.", "known_error": "In our tests in r²SCAN, a cell about twice as large moved 35 shifts at 16 charged defects by a mean 0.02 eV (1.5% of their mean size) and at most 0.08, and 12 shifts at 6 neutral ones by a mean 0.04 eV (6%) and at most 0.15, at a deep defect in silicon. A cutoff of 600 eV with harder PAW files for the light elements moved 20 shifts by a mean 0.01 eV (0.7%). Like atoms' core levels in the perfect cells differ by up to 0.04 eV, and mostly by under 0.01, so a shift of under 0.1 eV means little. Searching 61 defects again, with three times the random moves, found a lower state at 7 of their 183 stable charges (4%).", "lines": [{"line": "Ge 2p", "atom": "Ge1", "which": "the defect's own Ge", "neighbours_in_r²SCAN": "2 O at 1.99 to 2.09 Å and 1 La at 3.17 Å", "Bader_charge_in_r²SCAN_e": 0.22, "against": "the line of Ge_La(+1) in the same crystal", "shift_eV": {"r²SCAN": -2.89, "HSE06": -2.98, "PBEsol": -2.58}, "agreement_between_methods": "The three methods agree on the sign. They span 0.40 eV, or 14% of their mean size.", "parts_in_r²SCAN_eV": {"initial_state": -2.01, "screening": -0.88}, "alignment_and_images_included_in_r²SCAN_eV": -0.48, "reference_sites_in_r²SCAN": [{"neighbours": "4 O at 1.77 to 1.82 Å", "Bader_charge_e": 2.36}]}, {"line": "Y 3d", "atom": "Y2", "which": "the defect's own Y", "neighbours_in_r²SCAN": "7 O at 2.16 to 3.07 Å", "Bader_charge_in_r²SCAN_e": 2.17, "against": "the line of Y_La(0) in the same crystal", "shift_eV": {"r²SCAN": -0.76, "HSE06": -0.78, "PBEsol": -0.73}, "agreement_between_methods": "The three methods agree on the sign. They span 0.05 eV, or 7% of their mean size.", "parts_in_r²SCAN_eV": {"initial_state": -0.72, "screening": -0.04}, "alignment_and_images_included_in_r²SCAN_eV": -0.41, "reference_sites_in_r²SCAN": [{"neighbours": "7 O at 2.25 to 2.69 Å", "Bader_charge_e": 2.2}]}, {"line": "O 1s", "atom": "O8", "which": "the O whose bonds the defect changes most, or one of several such, which is on or near a site of its own, 2.4 Å from the nearest part of the defect", "neighbours_in_r²SCAN": "4 La at 2.37 to 3.26 Å and 1 Y at 2.38 Å", "Bader_charge_in_r²SCAN_e": -1.43, "against": "the line of O on the same kind of site in the perfect crystal", "shift_eV": {"r²SCAN": -0.5, "HSE06": -0.55, "PBEsol": -0.49}, "shift_from_the_mean_line_of_all_its_sites_eV": {"r²SCAN": -0.77, "HSE06": -0.81, "PBEsol": -0.75}, "agreement_between_methods": "The three methods agree on the sign. They span 0.06 eV, or 12% of their mean size.", "parts_in_r²SCAN_eV": {"initial_state": -0.61, "screening": 0.11}, "alignment_and_images_included_in_r²SCAN_eV": -0.52, "reference_sites_in_r²SCAN": [{"is_this_atom's": true, "share": 0.33, "neighbours": "6 La at 2.73 Å", "Bader_charge_e": -1.44, "shift_from_the_mean_eV": -0.27}, {"share": 0.67, "neighbours": "4 La at 2.37 to 2.45 Å", "Bader_charge_e": -1.37, "shift_from_the_mean_eV": 0.13}]}], "structure_in_r²SCAN": {"shape": "One Ge lies 0.96 Å from a 7-fold site of La, with 2 O at 1.99 to 2.09 Å and 1 La at 3.17 Å. One Y lies on a 7-fold site of La, with 7 O at 2.16 to 3.07 Å. Those two atoms are 4.30 Å apart. Of the host's other atoms, these have drawn together: La–O from 3.68 to 2.62 Å.", "largest_force_eV_per_Å": 0.03, "triplet_above_the_closed_shell_at_this_structure_and_k_point_eV": 1.48, "nearest_and_most_shifted_atoms": {"columns": "atom, x, y and z (Å from the defect's middle), Bader charge (e), and initial-state shift (eV; Ge 2p, La 3d, O 1s and Y 3d) from its own site in the perfect crystal, or for one of the defect's own atoms from its reference", "rows": ["Ge1 1.516 -1.522 0.005 +0.22 -2.01", "Y2 -1.516 1.522 -0.005 +2.17 -0.72", "O3 2.673 -3.120 0.286 -1.37 +0.11", "O4 2.753 -0.703 -1.470 -1.40 +0.42", "O5 0.507 0.930 0.460 -1.36 -0.75", "O6 -3.349 0.428 0.656 -1.39 -0.36", "O7 -1.365 3.690 0.584 -1.40 -0.31", "O8 -1.619 -0.281 -1.558 -1.43 -0.61", "O9 -1.402 1.463 2.375 -1.39 -0.39", "O10 -3.275 2.611 -1.537 -1.46 -0.26", "O11 0.606 2.863 -1.772 -1.43 -0.43", "La12 4.667 -1.811 -0.080 +2.03 -0.40", "La13 2.664 1.518 -0.045 +2.02 -0.53", "La14 2.623 -2.952 2.891 +2.03 -0.01", "O15 0.558 -1.946 3.246 -1.38 -0.53", "La16 0.659 0.367 2.759 +2.01 -0.19", "O17 -1.511 -3.134 0.712 -1.34 -0.61", "O18 0.555 -4.578 -1.736 -1.42 -0.52", "La19 -3.289 0.409 -3.091 +2.07 -0.67", "La20 -3.363 0.398 3.079 +2.07 -0.56"]}, "references": {"Ge_La(+1)": "One Ge lies 0.79 Å from a 7-fold site of La, with 4 O at 1.77 to 1.82 Å.", "Y_La(0)": "One Y lies on a 7-fold site of La, with 7 O at 2.25 to 2.69 Å."}, "primitive_cell_Å": ["3.9352 0.0000 0.0000", "-1.9676 3.4080 0.0000", "0.0000 0.0000 6.1270"], "supercell_matrix": [[2, 4, 0], [2, -2, 0], [-1, -2, -2]], "nearest_image_Å": 13.6}, "run_times": ["r²SCAN relaxation in VASP, with core levels and a triplet's single point, 3 runs (120 atoms): 2,145 to 3,825 s each on 16 vCPUs (AMD EPYC, Intel Xeon).", "r²SCAN relaxation of the perfect cell in VASP, with core levels (120 atoms): 924 s on 16 vCPUs (AMD EPYC).", "r²SCAN single point in VASP, for Bader charges, with no result: 3,294 s on 16 vCPUs (AMD EPYC).", "r²SCAN single point in VASP, and its Bader charges in critic2 (120 atoms): 334 s on 32 vCPUs (AMD EPYC).", "r²SCAN single point in VASP, and its Bader charges in critic2, 3 runs (120 atoms): 776 to 1,332 s each on 16 vCPUs (AMD EPYC, Intel Xeon).", "r²SCAN single points without a core hole and with each, in VASP, from a semilocal warm-up, 4 runs (120 atoms): 1,772 to 6,552 s each on 16 vCPUs (AMD EPYC, Intel Xeon).", "HSE06 single point without a core hole, in VASP, from a semilocal warm-up, 4 runs (120 atoms): 1,572 to 1,922 s each on 16 vCPUs (AMD EPYC, Intel Xeon).", "HSE06 single point with a core hole, in VASP, from a semilocal warm-up, 7 runs (120 atoms): 1,311 to 2,312 s each on 16 vCPUs (AMD EPYC, Intel Xeon).", "PBEsol single points without a core hole and with each, in VASP, from a semilocal warm-up, 4 runs (120 atoms): 292 to 3,482 s each on 16 vCPUs (AMD EPYC).", "PBEsol single point without a core hole, in VASP, from a semilocal warm-up (120 atoms): 240 s on 16 vCPUs (AMD EPYC)."]}